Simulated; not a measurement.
{"formula": "Ni5Ga6", "space_group": "Immm", "property": "optical response and colour of a metal", "method": {"name": "r²SCAN", "program": "dft", "known_error": "In our tests on 21 metals, its reflectance near 633 nm missed the measured one by 4 percentage points in the median, but by 19 to 28 in copper, TiN and AuAl₂, and in an earlier test by 38 in VN."}, "notes": ["The spectrum is that of independent particles, without local fields or spin–orbit coupling. The free electrons' damping isn't calculated, but taken as 0.1 eV. The transitions between bands are smeared by 0.1 eV, and their lifetimes, which would smooth peaks and dips, are left out.", "A reflectance is a flat surface's at normal incidence, and the colour is that of its mirror reflection in daylight. They and ε are means over polarisations. The film is free-standing and has that mean ε, and the sunlight is AM1.5G. The sphere is far smaller than the wavelength, and a value for a range is a mean over photon energy.", "The lowest plasmon is taken as the first energy at which ε₁ rises through zero with an ε₂ under 2, or under 5 if that zero is sharp. The strongest peak of energy loss can lie far higher. Over 8 eV ε₁ often grazes zero, so the plasmon can be many eV wide, and another zero could have counted. Its energy hasn't been tested against measurement."], "structure": {"cell": {"a": 4.003, "b": 5.833, "c": 11.893}, "sites": [["Ni", "2a", 0, 0, 0], ["Ni", "4i", 0, 0, 0.3257], ["Ni", "4j", 0.5, 0, 0.1661], ["Ga", "4h", 0, 0.2311, 0.5], ["Ga", "8l", 0, 0.2592, 0.1602]], "relaxed_in": "r²SCAN", "starting_structure": "a calculated one from the Alexandria database"}, "values": {"unscreened_plasma_energy_of_free_electrons_eV": 4.87, "least_unscreened_plasma_energy_over_polarisations_eV": 4.14, "polarisation_of_plasmon_and_onset": "along b", "lowest_plasmon_eV": 15.7, "interband_onset_eV": null, "reflectance_percent": {"450 nm": 40, "550 nm": 50, "633 nm": 48, "650 nm": 48}, "permittivity_at_633_nm": {"ε1": -0.52, "ε2": 13}, "interband_ε2": {"0.5 eV": 116, "0.75 eV": 53, "1 eV": 27, "1.25 eV": 15, "1.5 eV": 10, "2 eV": 13, "3 eV": 10, "5 eV": 12}, "plasmonic_quality_−ε1/ε2_at_633_nm": 0.04, "colour_CIELAB": {"L*": 75, "a*": -4, "b*": 9, "C*": 10}, "sunlight_absorbed_by_an_opaque_piece_percent": 39, "daylight_through_a_10_nm_film_percent": 32, "width_of_hyperbolic_range_eV": 0.0, "absorption_of_a_small_sphere_in_water_um2_per_um3": {"400 to 700 nm": 21, "700 to 1350 nm": 7.1}, "mean_interband_ε2_from_800_to_2500_nm": 38}, "ground_state": {"method": "r²SCAN", "program": "dft", "energy_above_hull_meV_per_atom": 43, "magnetic_order": "none"}, "notes_on_the_results": {"notes": ["The free electrons' plasma energy is 4.87 eV (5.2 along a, 5.2 along b and 4.1 along c). The plasmon is given for light polarised along b, where the crystal conducts best. That polarisation's ε₁ first rises through zero at 2.81 eV, but with an ε₂ of 9.8 that is too damped to count as a plasmon. The lowest zero that is sharp, or has little loss, is the plasmon at 15.70 eV.", "Up to 8 eV, the mean ε₂ of the transitions between bands has local peaks of 14 at 2.2 eV and 16 at 4.2 eV. For light polarised along b, the ε₂ of the transitions between bands is already over 1 at 0.3 eV, the lowest energy that is looked at, so no onset is given. A clear window, in which it stays under 1 just above the plasmon, is looked for only where the plasmon lies under 5 eV.", "At 633 nm, by axis, ε is −0.95 + 13i along a, −0.75 + 13i along b and 0.13 + 13i along c.", "Between 0.5 and 5 eV, a small sphere of it in water absorbs with its most prominent peak at 3.29 eV, where its cross-section for each volume is 30 μm² per μm³ and ε is 0.61 + 8.6i for the polarisation that absorbs most. The sphere's plasmon needs ε₁ near −3.5 and a small ε₂.", "From 2.53 eV to 2.81 eV, ε₁ is negative for one polarisation and positive for another, and that is the widest of several such stretches. But to count as hyperbolic it has to be larger in size than ε₂ in both, and no such range is 0.05 eV wide. Within that stretch it comes nearest at 2.64 eV, where ε is 0.08 + 9.6i along a, −1.7 + 10i along b and 1.6 + 9.4i along c."]}, "run_times": {"this_property": ["r²SCAN single point with independent-particle optics (11 atoms, 432 k-points, 156 bands, k·p interpolation between the k-points): 3.0 min on 4 vCPUs (AMD EPYC)."]}}